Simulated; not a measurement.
{"formula": "CsK2TaPo4", "space_group": "I-42m", "property": "electric field gradients and quadrupole couplings", "method": {"name": "r²SCAN+rVV10", "program": "dft", "known_error": "In our tests on 74 crystals, 83 quadrupole couplings of various elements lay typically 10% from the measured ones, and within 25% four times in five, though small ones can be far off."}, "notes": ["The gradients are for atoms at rest. Vzz is the tensor's principal value of largest size. A coupling is the size of eQVzz/h, for the isotope's tabulated quadrupole moment Q (Stone, IAEA, INDC(NDS)-0833, 2021).", "Spin–orbit coupling is left out, which can move the gradients at and beside Ta and Po. In our tests it moved some heavy elements' by next to nothing, and Bi's in Bi₂Se₃ by over half.", "We haven't compared a gradient at Po with measurement, so the known error doesn't cover it.", "The remaining notes are on the crystal's structure and ground state.", "One compound that might be among its lowest competing phases, Ta₂₁Po₁₃ (structure by analogy, space group P6mm, with 136 atoms in its primitive cell), went uncalculated, so the energy above the hull may be too low.", "Nearly all the compounds of Po from which the hull is built are copies of like elements' compounds, so a missing competing phase is likelier than usual.", "The ground state's two gaps alone don't show whether spin–orbit coupling has inverted the bands.", "Without spin–orbit coupling, the gap in r²SCAN+rVV10 of a compound of Pb, Bi or Po can be far wider than the real one, as it is in PbTe and Bi₂Te₃.", "With spin–orbit coupling a gap in r²SCAN+rVV10 is usually too narrow, unless the bands are inverted, so it needn't be nearer the real one than the gap without."], "structure": {"cell": {"a": 8.61, "c": 9.277}, "sites": [["Cs", "2a", 0, 0, 0], ["K", "4c", 0, 0.5, 0], ["Ta", "2b", 0, 0, 0.5], ["Po", "8i", 0.1818, 0.1818, 0.3312]], "relaxed_in": "r²SCAN+rVV10", "starting_structure": "a guess, made by putting other elements into another crystal's structure, with its cell estimated from like compounds, by learned potentials and a fit to DFT's volumes"}, "values": {"sites": {"Cs": {"Vzz_1e21_V_per_m2": -7.56, "asymmetry": 0.0, "isotope": "133Cs", "quadrupole_coupling_size_MHz": 0.627, "highest_NQR_line_MHz": 0.134}, "K": {"Vzz_1e21_V_per_m2": -2.0, "asymmetry": 0.28, "Vzz_axis": "at right angles to c", "isotope": "39K", "quadrupole_coupling_size_MHz": 2.91, "highest_NQR_line_MHz": 1.48}, "Ta": {"Vzz_1e21_V_per_m2": -0.31, "asymmetry": 0.0, "isotope": "181Ta", "quadrupole_coupling_size_MHz": 23.9, "highest_NQR_line_MHz": 5.13}, "Po": {"Vzz_1e21_V_per_m2": 9.2, "asymmetry": 0.06}}}, "ground_state": {"method": "r²SCAN+rVV10", "program": "dft", "energy_above_hull_meV_per_atom": 22, "magnetic_order": "none"}, "run_times": {"this_property": ["r²SCAN+rVV10 single point with electric field gradients (8 atoms, 5×5×5 k-mesh): 24 s on 4 vCPUs (Intel Xeon)."]}}